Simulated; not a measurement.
{"formula": "LiCrP2O7", "space_group": "P2_1", "property": "band gap and magnetic moments under pressure", "method": {"name": "r²SCAN+U (U = 1 eV on Cr), from cells of slightly less and more volume with the shape and atoms relaxed, at 0 K", "program": "dft", "known_error": "In our tests of r²SCAN on nine mostly stiff crystals without moments, the gap's dE/d ln V was on average 1.0 eV from the measured one and its dE/dP 7 meV per GPa, though a soft crystal's error per GPa can be many times that, and those tests say nothing of a magnet's slopes."}, "notes": ["The remaining notes are on the crystal's structure and ground state.", "In our tests on oxides, the gap in r²SCAN with a U missed measured ones by 0.5 eV on average, and was about as often too wide as too narrow.", "r²SCAN+U can choose the wrong magnetic order, or give one to a crystal that really has none."], "caution": "The crystal's structure or ground state is in some doubt; see the notes after the results.", "structure": {"cell": {"a": 4.791, "b": 8.01, "c": 6.94, "beta": 108.9}, "sites": [["Li", "2a", 0.1782, 0, 0.1754], ["Cr", "2a", 0.2161, 0.3645, 0.2287], ["P", "2a", 0.2082, 0.0812, 0.5852], ["P", "2a", 0.4021, 0.6847, 0.0219], ["O", "2a", 0.0629, 0.5431, 0.3573], ["O", "2a", 0.1313, 0.1712, 0.3819], ["O", "2a", 0.1854, 0.8291, 0.9776], ["O", "2a", 0.2492, 0.5165, 0.0111], ["O", "2a", 0.3944, 0.9273, 0.5864], ["O", "2a", 0.3952, 0.183, 0.1067], ["O", "2a", 0.4022, 0.2159, 0.7463]], "relaxed_in": "r²SCAN+U (U = 1 eV on Cr)", "starting_structure": "a measured one from the Crystallography Open Database"}, "values": {"gap_slope_with_pressure_meV_per_GPa": 46.1, "gap_slope_with_log_volume_eV": -3.23, "least_direct_gap_slope_with_log_volume_eV": -3.36, "log_moment_slope_with_log_volume": 0.03, "hydrostatic_bulk_modulus_GPa": 70.1}, "ground_state": {"method": "r²SCAN+U", "program": "dft", "energy_above_hull_meV_per_atom": 0, "band_gap_eV": 3.12, "magnetic_order": "ferromagnetic", "kind_of_order_is_decided_in_this_method": false}, "notes_on_the_results": {"notes": ["With 2% less and more volume (steps of 0.02 in ln V), and the shape and atoms relaxed, in the same magnetic order, the pressure changes by +1.43 and −1.37 GPa, which is a bulk modulus of 70.1 GPa. Each 1% of volume changes a by 0.31%, b by 0.38% and c by 0.14%, and the angles too.", "The r²SCAN+U gap changes by +62 meV when squeezed and by −68 meV when stretched, so dE/d ln V is −3.23 eV and dE/dP is 46.1 meV per GPa.", "The least direct gap changes by +64 meV when squeezed and by −70 meV when stretched, so its dE/d ln V is −3.36 eV and its dE/dP is 47.9 meV per GPa.", "The integral of the spin density's size, which is 0.29 μB per atom, changes by −0.06% when squeezed and by +0.06% when stretched, so d ln m/d ln V is 0.03. The net moment doesn't change.", "The remaining notes are on the crystal's structure and ground state.", "The magnetic order is undecided, since the lowest states are too close to rank with confidence.", "The gap depends on the order: in r²SCAN+U and on the same k-points, another state, with opposed spins and no net moment, has a gap that is 0.31 eV wider."]}, "run_times": {"this_property": ["r²SCAN+U relaxation in a fixed cell, 7 runs (22 atoms, 144 k-points, spin-polarised): from 32 s (2 steps) to 99 s (7 steps) on 16 vCPUs (AMD EPYC), summing to 8.8 min.", "r²SCAN+U single point with band energies, 3 runs (22 atoms, 144 k-points, spin-polarised): from 39 s (bands at 51 k-points) to 53 s (bands at 65 k-points) on 16 vCPUs (AMD EPYC), summing to 2.4 min.", "Together these used 3.0 vCPU-hours."]}}